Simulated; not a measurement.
{"formula": "C8H14Cl4O5Sn2", "space_group": "P-1", "property": "Bader charges", "method": {"name": "r²SCAN+rVV10, with Bader's analysis of the density", "program": "our DFT code", "known_error": "In our tests on over 100 crystals, our DFT code's and VASP's mean charges of an element differed by 0.01 e in the median, and by about 0.3 e at most, in perchlorates, where our DFT code's match a calculation with all the electrons."}, "notes": ["Sites are numbered by element in the order of the structure's list, and are given only where an element's atoms differ by 0.05 e or more.", "A Bader charge is not an oxidation state: in a salt it's usually smaller, and in an alloy it also counts how the atoms share the space.", "Our own script averages the atoms' charges, and gives any maximum of the density on a bond between two like atoms of a non-metal or metalloid to those atoms.", "The values leave out spin–orbit coupling.", "The remaining notes are on the crystal's structure and ground state.", "In a crystal of molecules, the gap in r²SCAN+rVV10 was typically 35 to 45% narrower than by G₀W₀ in our tests."], "structure": {"cell": {"a": 8.591, "b": 9.541, "c": 10.919, "alpha": 90.93, "beta": 112.45, "gamma": 97.89}, "sites": [["Sn", "2i", 0.0263, 0.1621, 0.4565], ["Sn", "2i", 0.328, 0.0664, 0.796], ["H", "2i", 0.0754, 0.0444, 0.8826], ["H", "2i", 0.1115, 0.7365, 0.3872], ["H", "2i", 0.1294, 0.6197, 0.5164], ["H", "2i", 0.156, 0.237, 0.2728], ["H", "2i", 0.1664, 0.0548, 0.3036], ["H", "2i", 0.1705, 0.2259, 0.8969], ["H", "2i", 0.2738, 0.783, 0.5492], ["H", "2i", 0.2705, 0.109, 1.0186], ["H", "2i", 0.3087, 0.6029, 1.0071], ["H", "2i", 0.3178, 0.1903, 0.4191], ["H", "2i", 0.3553, 0.9142, 0.1981], ["H", "2i", 0.425, 0.5782, 0.6171], ["H", "2i", 0.4579, 0.0947, 0.2403], ["H", "2i", 0.4916, 1.0322, 0.6377], ["C", "2i", 0.1438, 0.7303, 0.4936], ["C", "2i", 0.186, 0.1616, 0.3491], ["C", "2i", 0.2113, 0.6488, 0.9296], ["C", "2i", 0.1951, 0.1174, 0.9142], ["C", "2i", 0.2862, 0.7883, 0.893], ["C", "2i", 0.362, 0.3733, 0.6849], ["C", "2i", 0.4853, 0.5089, 0.693], ["C", "2i", 0.4728, -0.0158, 0.257], ["O", "2i", 0.1291, 0.0402, 0.6117], ["O", "2i", 0.2084, 0.8317, 0.7797], ["O", "2i", 0.2291, 0.3543, 0.5823], ["O", "2i", 0.4157, 0.8572, 0.9787], ["O", "2i", 0.41, 0.2942, 0.7786], ["Cl", "2i", 0.0629, 0.6938, 0.9966], ["Cl", "2i", 0.1119, 0.5222, 0.7912], ["Cl", "2i", 0.3434, 0.5452, 0.3403], ["Cl", "2i", 0.4388, 0.3929, 0.1503]], "relaxed_in": "r²SCAN+rVV10", "starting_structure": "a measured one from the Crystallography Open Database"}, "values": {"mean_charges_e": {"Sn": 2.08, "H": 0.06, "C": 0.3, "O": -1.29, "Cl": -0.22}, "charges_of_unlike_sites_e": {"H1": 0.04, "H2": 0.04, "H3": 0.06, "H4": 0.07, "H5": 0.03, "H6": 0.04, "H7": 0.03, "H8": 0.06, "H9": 0.17, "H10": 0.03, "H11": 0.06, "H12": 0.14, "H13": 0.04, "H14": 0.03, "C1": -0.43, "C2": -0.43, "C3": 0.23, "C4": -0.43, "C5": 1.79, "C6": 1.83, "C7": 0.23, "C8": -0.43, "O1": -1.35, "O2": -1.3, "O3": -1.28, "O4": -1.27, "O5": -1.28}, "mean_basin_volumes_Å3": {"Sn": 13.4, "H": 7.0, "C": 9.3, "O": 15.4, "Cl": 30.0}}, "ground_state": {"method": "r²SCAN+rVV10", "program": "our DFT code", "energy_above_hull_meV_per_atom": 265, "magnetic_order": "none"}, "notes_on_the_results": {"notes": ["The basins leave out 3% of the cell, where the density is under 0.001 electrons per bohr³.", "The remaining notes are on the crystal's structure and ground state.", "Its volume ends 6% smaller than in the measured structure from which it began. The calculation leaves out thermal and zero-point expansion."]}, "run_times": {"this_property": ["Our DFT code, r²SCAN+rVV10 single point with Bader charges (66 atoms, 48 k-points): 91 s on 16 vCPUs (Intel Xeon)."]}}